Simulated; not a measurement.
{"formula": "C24H24O18Yb2", "space_group": "P-1", "property": "band gap", "method": {"name": "HSE06, without phonons or spin–orbit coupling", "program": "dft", "known_error": "We have no test on such magnets, and in our tests on 44 magnetic insulators of 3d metals HSE06 missed the measured gap by 0.7 eV on average."}, "notes": ["Spin–orbit coupling, which is left out, splits a partly filled f shell, and may change this gap markedly.", "Coordinates of k are in the reciprocal axes of the conventional cell.", "The remaining notes are on the crystal's structure and ground state.", "r²SCAN binds trivalent Yb too weakly, by about 0.6 eV for each Yb atom beyond its usual error, and divalent YbCl₂ by 0.4, in our tests against measurement. It also puts Yb's filled 4f levels too high, which narrows the gap of a compound of divalent Yb or closes it.", "r²SCAN+rVV10 can choose the wrong magnetic order, or give one to a crystal that really has none."], "caution": "The crystal's structure or ground state is in some doubt; see the notes after the results.", "structure": {"cell": {"a": 7.87, "b": 9.044, "c": 10.423, "alpha": 71.35, "beta": 72.39, "gamma": 75.39}, "sites": [["Yb", "2i", 0.2342, 0.1994, 0.4959], ["H", "2i", 0.0243, 0.4545, 0.6262], ["H", "2i", 0.1166, 0.7446, 0.8479], ["H", "2i", 0.0579, 1.0055, 0.1715], ["H", "2i", 0.1007, 0.8864, 0.6146], ["H", "2i", 0.2041, 0.6089, 0.0724], ["H", "2i", 0.1568, 0.1133, 0.9129], ["H", "2i", 0.2042, 0.5129, 0.5275], ["H", "2i", 0.3127, 0.8461, 0.5877], ["H", "2i", 0.3881, 0.2622, 0.0983], ["H", "2i", 0.4632, 0.6652, 0.4928], ["H", "2i", 0.4644, 0.4399, 0.3781], ["H", "2i", 0.5262, 0.6414, 0.1602], ["C", "2i", 0.0654, 0.638, 0.9149], ["C", "2i", 0.0494, 0.4243, 0.1254], ["C", "2i", 0.1144, 0.5626, 0.04], ["C", "2i", 0.1064, 0.3438, 0.2578], ["C", "2i", 0.1806, 0.9497, 0.1113], ["C", "2i", 0.2183, 0.7481, 0.3338], ["C", "2i", 0.2343, 1.0084, 0.9679], ["C", "2i", 0.2846, 0.8167, 0.181], ["C", "2i", 0.389, 0.9303, 0.8919], ["C", "2i", 0.4438, 0.743, 0.1058], ["C", "2i", 0.4388, 0.9863, 0.7362], ["C", "2i", 0.4929, 0.7975, 0.9617], ["O", "2i", 0.0555, 0.794, 0.3896], ["O", "2i", 0.0798, 0.2047, 0.3246], ["O", "2i", 0.1513, 0.4181, 0.5879], ["O", "2i", 0.1854, 0.4161, 0.3034], ["O", "2i", 0.2113, 0.9333, 0.5806], ["O", "2i", 0.3248, 0.6436, 0.3997], ["O", "2i", 0.3562, 0.1186, 0.6798], ["O", "2i", 0.444, 0.1026, 0.3309], ["O", "2i", 0.4933, 0.3299, 0.4298]], "relaxed_in": "r²SCAN+rVV10", "starting_structure": "a measured one from the Crystallography Open Database"}, "values": {"band_gap_eV": 3.79, "gap_type": "direct", "valence_top_at": "zone-boundary point k = (0.5, 0.5, 0)", "conduction_bottom_at": "zone-boundary point k = (0.5, 0.5, 0)", "least_direct_gap_eV": 3.79, "band_gap_with_spin_orbit_eV": null}, "ground_state": {"method": "r²SCAN+rVV10", "program": "dft", "energy_above_hull_meV_per_atom": 126, "band_gap_eV": 0.7, "band_gap_with_spin_orbit_eV": 0.79, "magnetic_order": "ferromagnetic", "kind_of_order_is_decided_in_this_method": false}, "notes_on_the_results": {"notes": ["Both edges belong to the minority spin.", "The valence bands are as high at the zone-boundary point k = (0.5, 0.5, 0.5), to within 0.01 eV.", "The conduction bands are as low at the zone-boundary point k = (0.5, 0, 0.5), to within 0.01 eV.", "HSE06 with spin–orbit coupling isn't set up here for magnets. The change that the coupling makes in r²SCAN+rVV10 would leave a gap of 3.88 eV, but what it does to this partly filled shell there needn't hold in HSE06.", "The remaining notes are on the crystal's structure and ground state.", "Its volume ends 5% smaller than in the measured structure from which it began. The calculation leaves out thermal and zero-point expansion.", "The magnetic order is undecided, since the lowest states are too close to rank with confidence."]}, "run_times": {"this_property": ["HSE06 single point with band energies (68 atoms, 12 k-points, bands at 7 k-points, spin-polarised): 34 min on 32 vCPUs (AMD EPYC)."]}}